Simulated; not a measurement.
{"formula": "HgCdTe2", "space_group": "P-4m2", "property": "point defect", "of": {"defect": "Pr on Hg's site"}, "method": {"name": "HSE06 supercell at one k-point, with the atoms held where r²SCAN+rVV10 left them after a search in PBEsol, and corrected for its size, with the 4f electrons of Pr held in the core, as many as Pr³⁺ has", "program": "VASP 6.6.1, with our DFT code for the band gap and the permittivities, and pydefect 0.10.1 for the correction", "known_error": "This sort of defect wasn't checked systematically, but donors' levels deeper than 0.1 eV were 0.3 eV from measured ones on average, and anion vacancies' 0.5 eV; any level at which the 4f shell of Pr gains or loses an electron is missing, and so is any charge that needs one."}, "notes": ["The 4f electrons of Pr are held in the core, so any band edge, level or trapping that they would bring is left out.", "A shallow level's depth isn't the hybrid's own, since the model takes its mass and permittivity from the study in r²SCAN.", "The remaining notes are on the crystal's structure and ground state.", "The ground state's two gaps alone don't show whether spin–orbit coupling has inverted the bands.", "With spin–orbit coupling a gap in r²SCAN+rVV10 is usually too narrow, unless the bands are inverted, so it needn't be nearer the real one than the gap without."], "caution": "Some of these results are doubtful; see the notes after them.", "values": {"host_band_gap_eV": 0.72, "stable_charges": [1, 0], "transition_levels": [{"charges": "+1/0", "above_valence_band_eV": 0.72, "below_conduction_band_eV": 0.0, "kind": "shallow donor"}]}, "structure": {"cell": {"a": 4.615, "c": 6.511}, "sites": [["Hg", "1a", 0, 0, 0], ["Cd", "1c", 0.5, 0.5, 0.5], ["Te", "2g", 0, 0.5, 0.2511]], "relaxed_in": "r²SCAN+rVV10", "starting_structure": "an ordered model of a disordered alloy, made by putting other elements into a structure from the Materials Project or the Crystallography Open Database and relaxing it with the learned potential PET-OMat"}, "ground_state": {"method": "r²SCAN+rVV10", "program": "our DFT code", "energy_above_hull_meV_per_atom": 5, "magnetic_order": "none"}, "notes_on_the_results": {"notes": ["Charges from +1 to −1 were calculated, in a supercell of 48 atoms whose images lie 12.2 Å apart. There, at one mean-value k-point, away from Γ, VASP relaxed seven defect structures with PBEsol, and then, with r²SCAN+rVV10, the best at each charge that the defect held. A relaxation stops, often at its first step in the second functional, once it is predicted to gain under 4 meV more in the first or 8 meV in the second, and that gain is counted. One that runs out of steps may have up to 50 meV left. The size correction (after Kumagai and Oba) uses a static permittivity of 15.3 to 17.5 by axis. Across a direct gap of only 0.34 eV that permittivity may be too large, and so the correction too small.", "VASP then ran HSE06 on two of the defect's structures and on the perfect cell, with the atoms held. Those are the states that were stable in r²SCAN or might become so, and the hybrid hasn't tested any other charge. The valence-band top is the perfect cell's highest level, moved by r²SCAN's step from its k-point to the true top, and the gap of 0.7 eV is HSE06's by our DFT code. These values leave out spin–orbit coupling, which narrows the ground state's gap by 0.24 eV.", "As the Fermi level rises through the gap, the defect's charge goes from +1 to 0. (+1/0) is shallow: no deeper state of its electron was found, and a hydrogen-like model with a calculated band mass of 0.063 free-electron masses binds it by under 0.01 eV. No negative state was found to be stable in the gap.", "Counting from the valence-band top, the study from r²SCAN+rVV10's energies, in the same gap, has (+1/0) shallow, under 0.01 eV from the conduction-band bottom by a hydrogen-like model.", "At a charge of +1, it has 4 Te at 3.04 Å, where Hg had 4 Te at 2.83 Å.", "In HSE06 some of the charge is in a band at a charge of 0, so that state is left out.", "These further numbers aren't settled. A state at a charge of 0 isn't counted, since some of the charge is in a band. If it is counted, then by HSE06's own states, at +1 and 0, (+1/0) lies 0.97 eV inside the conduction band. The energy of so spread an electron depends on the cell. At its one k-point, the perfect crystal's lowest empty level lies 1.11 eV above the conduction-band bottom, and the electron gains up to 0.08 eV by exchange with itself.", "A DX centre isn't ruled out, since the search has missed that deep state of charge −1 in other such donors. With so narrow a gap in r²SCAN the bands are far from parabolic, so the band mass is rough, and so is a shallow level's depth. Only the nearest neighbours are listed, so longer bonds may be left out.", "Another form of this crystal is 1 meV per atom lower, so this one may be unstable to a distortion that this supercell can't hold.", "The remaining notes are on the crystal's structure and ground state.", "In r²SCAN+rVV10, a gap as narrow as this crystal's is often half the real one, or less."]}, "run_times": {"this_property": ["Our DFT code, r²SCAN single point, 2 runs (4 atoms): 6 s (64 k-points) and 9 s (256 k-points) on 4 vCPUs (AMD EPYC).", "Our DFT code, r²SCAN single point with band energies, 4 runs (4 atoms): from 7 s (150 k-points, bands at 3 k-points) to 12 s (150 k-points, bands at 90 k-points) on 4 vCPUs (AMD EPYC), summing to 34 s.", "Our DFT code, HSE06 single point (4 atoms, 108 k-points): 16 s on 16 vCPUs (AMD EPYC).", "Our DFT code, r²SCAN DFPT Γ-point phonons, permittivity and Born charges with their ground state (4 atoms, 256 k-points, 1,372-point k-mesh for the density and further k-points of its own for the field's response): 25 s on 16 vCPUs (AMD EPYC).", "pydefect, finite-size charge corrections, 7 runs: 1 to 2 s each on 4 vCPUs (AMD EPYC), summing to 13 s.", "Its runs, timed or not, include those on the perfect crystal, and the semilocal search for the defect's structures."]}}